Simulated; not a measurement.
{"formula": "Na2AgRhF8", "space_group": "Cmmm", "property": "a calculation that gave no result", "of": {"calculation": "an absorption spectrum", "settings": {"gap": "HSE06", "wavelength": 589, "thickness": 500}}, "method": {"name": "an absorption spectrum, for the crystal as relaxed in r²SCAN", "program": "dft"}, "notes": ["The remaining notes are on the crystal's structure and ground state.", "r²SCAN can choose the wrong magnetic order, or give one to a crystal that really has none."], "caution": "The crystal's structure or ground state is in some doubt; see the notes after the results.", "structure": {"cell": {"a": 6.82, "b": 7.12, "c": 6.929}, "sites": [["Na", "4k", 0, 0, 0.2483], ["Ag", "2b", 0.5, 0, 0], ["Rh", "2c", 0.5, 0, 0.5], ["F", "4g", 0.2058, 0, 0], ["F", "4h", 0.2221, 0, 0.5], ["F", "8n", 0, 0.3188, 0.2935]], "relaxed_in": "r²SCAN", "starting_structure": "a calculated one from the Alexandria database"}, "ground_state": {"method": "r²SCAN", "program": "dft", "energy_above_hull_meV_per_atom": 19, "magnetic_order": "antiferromagnetic"}, "notes_on_the_results": {"notes": ["The electrons settled in another state when the spectrum was calculated.", "The remaining notes are on the crystal's structure and ground state.", "Without a U, the gap in r²SCAN of a compound with moments on an open d shell can be several times too narrow.", "The ground state leaves out spin–orbit coupling, which is strong on Rh, and can change or remove the moments, and with them the order and any gap."]}, "run_times": {"this_calculation": ["r²SCAN single point with independent-particle optics (24 atoms, 256 k-points, 1 k-point for the optics, 38 empty bands, spin-polarised): 2.4 min on 16 vCPUs (Intel Xeon)."]}}